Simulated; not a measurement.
{"formula": "CdCr2S4", "space_group": "Fd-3m", "property": "the elastic constants, and the bulk, shear and Young's moduli, in a hybrid", "method": {"name": "small strains in a hybrid, starting from the crystal as relaxed in PBE0", "program": "dft", "run_in": "PBE0", "as_run": ["The DFT code strained the relaxed crystal in PBE0. Its stresses aren't corrected for its coarse k-mesh, since r²SCAN may not hold this insulator's state."], "in_general": "The crystal is strained slightly along each independent direction, in the hybrid that relaxed it and its own magnetic order. Each cell's atoms are relaxed on a coarse k-mesh, and r²SCAN's change of stress on a fine one corrects for that, except in a magnetic or correlated insulator, or where a strain nearly closes r²SCAN's gap. The moduli are Hill's means at 0 K. The DFT code relaxes the crystal and each strained cell's atoms, and gives the stresses. Our own scripts combine them and fit the constants."}, "notes": ["The DFT code strained the relaxed crystal in PBE0. Its stresses aren't corrected for its coarse k-mesh, since r²SCAN may not hold this insulator's state."], "values": {"bulk_modulus_in_GPa": 90, "shear_modulus_in_GPa": 37, "Young's_modulus_in_GPa": 97}, "structure": {"origin_choice": 2, "cell": {"a": 10.279}, "sites": [["Cd", "8a", 0.125, 0.125, 0.125], ["Cr", "16d", 0.5, 0.5, 0.5], ["S", "32e", 0.2654, 0.2654, 0.2654]], "relaxed_in": "PBE0", "starting_structure": "a measured one from the Crystallography Open Database"}, "notes_on_the_results": {"notes": ["Elastic constants in GPa (atoms relaxed under strains of about 1%): C₁₁ = 123, C₁₂ = 73.8, C₄₄ = 48.0.", "A polycrystal, by Hill's mean: bulk modulus 90.1 GPa, shear modulus 36.6 GPa, Young's modulus 96.7 GPa, Poisson's ratio 0.32."]}, "run_times": {"this_calculation": ["PBE0 relaxation in a fixed cell for the elastic constants, 3 runs (14 atoms, 3×3×3 k-mesh, spin-polarised): from 54 s (2 steps) to 5.3 min (5 steps) on 16 vCPUs (AMD EPYC), summing to 10 min."]}}